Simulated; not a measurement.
{"formula": "Ir5Pt", "space_group": "P4/mmm", "property": "Bader charges", "method": {"name": "r²SCAN, with Bader's analysis of the density", "program": "our DFT code", "known_error": "In our tests on over 100 crystals, our DFT code's and VASP's mean charges of an element differed by 0.01 e in the median, and by about 0.3 e at most, in perchlorates, where our DFT code's match a calculation with all the electrons."}, "notes": ["Sites are numbered by element in the order of the structure's list, and are given only where an element's atoms differ by 0.05 e or more.", "A Bader charge is not an oxidation state: in a salt it's usually smaller, and in an alloy it also counts how the atoms share the space.", "Our own script averages the atoms' charges, and gives any maximum of the density on a bond between two like atoms of a non-metal or metalloid to those atoms.", "Electrons between the atoms, as in an electride, count as an atom's unless the density has a maximum there.", "The values leave out spin–orbit coupling."], "values": {"mean_charges_e": {"Ir": 0.03, "Pt": -0.13}, "charges_of_unlike_sites_e": {"Ir1": -0.02, "Ir2": 0.04, "Ir3": 0.03}, "mean_basin_volumes_Å3": {"Ir": 14.3, "Pt": 15.1}}, "structure": {"cell": {"a": 2.727, "c": 11.614}, "sites": [["Ir", "1a", 0, 0, 0], ["Ir", "2g", 0, 0, 0.3269], ["Ir", "2h", 0.5, 0.5, 0.1662], ["Pt", "1d", 0.5, 0.5, 0.5]], "relaxed_in": "r²SCAN", "starting_structure": "a calculated one from the Alexandria database"}, "ground_state": {"method": "r²SCAN", "program": "our DFT code", "energy_above_hull_meV_per_atom": 30, "magnetic_order": "none"}, "run_times": {"this_property": ["Our DFT code, r²SCAN single point with Bader charges (6 atoms, 972 k-points): 19 s on 4 vCPUs (AMD EPYC)."]}}